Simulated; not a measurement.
{"formula": "LaMoO4", "space_group": "C2/c", "property": "a calculation that gave no result", "of": {"calculation": "a search for hops corrected in HSE06", "settings": {"ion": "La", "by": "vacancy", "directions": 1}}, "method": {"name": "a search for hops corrected in HSE06, for the crystal as relaxed in r²SCAN+U (U = 2.7 eV on Mo)", "program": "dft"}, "notes": ["The remaining notes are on the crystal's structure and ground state.", "The gap in r²SCAN+U may be too narrow, but a U on Mo or W can also open a gap in a crystal that is really a metal.", "r²SCAN+U can choose the wrong magnetic order, or give one to a crystal that really has none.", "A U can give moments to a compound with one d electron that really has none, as it does the metal SrVO₃, and VO₂, whose ions really pair."], "caution": "Some of these results are doubtful; see the notes after them.", "structure": {"cell": {"a": 7.211, "b": 11.551, "c": 5.152, "beta": 129.69}, "sites": [["La", "4e", 0, 0.1333, 0.25], ["Mo", "4e", 0, 0.5966, 0.25], ["O", "8f", 0.1381, 0.2986, 0.6446], ["O", "8f", 0.2298, 0.4655, 0.187]], "relaxed_in": "r²SCAN+U (U = 2.7 eV on Mo)", "starting_structure": "a calculated one from the Alexandria database"}, "ground_state": {"method": "r²SCAN+U", "program": "dft", "energy_above_hull_meV_per_atom": 10, "magnetic_order": "antiferromagnetic"}, "notes_on_the_results": {"notes": ["Those differ slightly, which adds to the error of any difference between the runs, and can by itself fail a check.", "No barrier is given for La by vacancies, since in the vacancy's supercell, atoms over 4.5 Å from the vacancy ended with their orbitals filled otherwise than in the perfect crystal. The search ran in the learned potential PET-OMat, in a supercell of 96 atoms that repeats every 10.3 Å, with the crystal's lattice held. The vacancy is made by removing La³⁺, against a uniform background charge. A real vacancy may take a lower charge than that. The lattice is r²SCAN+U's, and HSE06's own could give another barrier. r²SCAN+U by the DFT code ran first, and put the saddle that seems to limit the path at 1.96 eV, with no correction for the cell's size. That isn't HSE06's value. Energies are counted from the vacancy's lowest form, and the potential's values, with the same correction for the cell's size, are in brackets. Those values and all of the potential's other figures below come from structures that the potential relaxed and DFT didn't. The hop calculated in HSE06 is one of 5.15 Å along c, with its saddle at 2.02 eV (2.09). DFT's steps broke off before they had settled the saddle at 2.02 eV, so that energy is only the last step's, and is no result. The potential's own energies, on structures that it relaxed and DFT didn't, give 2.09 eV. Taken as they stand, DFT's give a path along c at 2.02 eV, which includes +0.09 eV for the cell's size, from structures that the potential relaxed and DFT didn't. That figure comes from a run that broke down, so it is no result. In the supercell the potential has 2.00 eV for the saddle that limits its own easiest path, and on the same structures, with no atom moved, a second potential, MACE-MPA-0, has 2.02 eV.", "The remaining notes are on the crystal's structure and ground state.", "Learned potentials relaxed some other structures of this formula and put them higher, and DFT didn't calculate them, so one may still be lower.", "A U works against bonds between atoms of Mo or W, and favours moments in their place: in our tests with r²SCAN, it removed the pairs of MoO₂'s measured structure, and took the real La₂Mo₂O₇ from 9 to 67 meV per atom above the hull. Here such atoms have moments and lie near enough to bond, so those moments, the structure and any gap may be false, and the crystal may seem more stable than it is."]}, "run_times": {"this_calculation": ["HSE06 single point, 16 runs (spin-polarised): from 15 s (24 atoms, 12 k-points) to 12 min (95 atoms, 1 k-point, charged cell) on 16 vCPUs, summing to 67 min.", "r²SCAN+U single point (24 atoms, 12 k-points, spin-polarised): 21 s on 4 vCPUs (Intel Xeon Platinum 8175M).", "r²SCAN+U single point, 8 runs (95 atoms, 1 k-point, spin-polarised, charged cell): 23 to 89 s each on 16 vCPUs, summing to 5.7 min.", "The learned potential PET-OMat, relaxations and nudged elastic bands for a vacancy's hops, then single points of the smaller cell in MACE-MPA-0 (95 atoms, at least 3 paths, minima and saddles relaxed again with 191 atoms): 8.1 min on 16 vCPUs (AMD EPYC).", "The learned potential PET-OMat, finite-difference Hessian to precondition DFT's steps, 2 runs (95 atoms): 63 to 66 s each on 4 vCPUs (Intel Xeon).", "r²SCAN+U single point, 2 runs (95 atoms, 1 k-point, spin-polarised, charged cell): 4.3 to 13 min each on 16 vCPUs (AMD EPYC).", "Together these used 26 vCPU-hours."]}}